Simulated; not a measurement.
{"formula": "Pb2ZrTiO6", "space_group": "I4mm", "property": "Raman spectrum", "method": {"name": "harmonic modes at Γ, from force constants, Born charges and Raman tensors by perturbation theory in r²SCAN, with Placzek's formula for a powder's areas at 532 nm and 300 K, off resonance", "program": "The DFT code, with our own scripts for the modes, their symmetries and their areas", "known_error": "In our tests on 40 insulators, half of 110 measured Raman lines were met within 1.4%, and nine in ten within 7%; the line of largest area was the one that is measured strongest in 8 of 10 crystals (whose spectra we took from memory), and no efficiency was set against a measured one."}, "notes": ["Strongest means of largest area. Widths aren't calculated, and a narrow line may stand taller.", "A mode whose frequency is imaginary or zero has no Raman strength.", "Polar modes are given at their transverse frequencies, with only the Raman area that is scattered within about 15 cm⁻¹ of those. Their longitudinal and oblique waves scatter at other frequencies, and are left out of the lines, the total and the shares.", "A negative frequency is an imaginary one.", "The vibrations are calculated without spin–orbit coupling, which can shift them with such heavy atoms.", "The remaining notes are on the crystal's structure and ground state.", "The gap in r²SCAN is typically 20 to 30% too narrow, by our tests."], "caution": "Some of these results are doubtful; see the notes after them.", "structure": {"cell": {"a": 5.679, "c": 8.428}, "sites": [["Pb", "4b", 0, 0.5, 0], ["Zr", "2a", 0, 0, 0.2235], ["Ti", "2a", 0, 0, 0.7208], ["O", "2a", 0, 0, 0.4527], ["O", "2a", 0, 0, 0.9351], ["O", "8c", 0.2427, 0.2427, 0.6829]], "relaxed_in": "r²SCAN", "starting_structure": "an ordered model of a disordered alloy, made by putting other elements into a structure from the Materials Project or the Crystallography Open Database and relaxing it with the learned potential PET-OMat"}, "values": {"lines_allowed_by_symmetry": 18, "strongest_line_cm-1": 56, "strongest_line_percent_of_area": 19, "strongest_line_efficiency_1e-9_per_cm_per_sr": 570, "total_efficiency_1e-9_per_cm_per_sr": 3100, "lines": [{"frequency_cm-1": -12, "symmetry": "E", "area_percent_of_strongest": null, "kinetic_energy_and_motion": "Pb 56%, O 35%"}, {"frequency_cm-1": 56, "symmetry": "E", "area_percent_of_strongest": 100, "kinetic_energy_and_motion": "Pb 63%, O 28%"}, {"frequency_cm-1": 89, "symmetry": "B1", "area_percent_of_strongest": "<1", "kinetic_energy_and_motion": "Pb 100%"}, {"frequency_cm-1": 116, "symmetry": "E", "area_percent_of_strongest": 3, "kinetic_energy_and_motion": "O 89%"}, {"frequency_cm-1": 144, "symmetry": "A1", "area_percent_of_strongest": 86, "kinetic_energy_and_motion": "Pb 36%, O 31%, Zr 22%"}, {"frequency_cm-1": 208, "symmetry": "E", "area_percent_of_strongest": 59, "kinetic_energy_and_motion": "Zr 44%, O 39%"}, {"frequency_cm-1": 213, "symmetry": "A1", "area_percent_of_strongest": 29, "kinetic_energy_and_motion": "Zr 48%, O 32%, Ti 20%"}, {"frequency_cm-1": 250, "symmetry": "E", "area_percent_of_strongest": 72, "kinetic_energy_and_motion": "O 96%"}, {"frequency_cm-1": 278, "symmetry": "B2", "area_percent_of_strongest": 45, "kinetic_energy_and_motion": "O 100%"}, {"frequency_cm-1": 331, "symmetry": "E", "area_percent_of_strongest": 7, "kinetic_energy_and_motion": "O 70%, Ti 19%"}, {"frequency_cm-1": 331, "symmetry": "A1", "area_percent_of_strongest": 8, "kinetic_energy_and_motion": "O 56%, Ti 39%"}, {"frequency_cm-1": 360, "symmetry": "E", "area_percent_of_strongest": 20, "kinetic_energy_and_motion": "Ti 52%, O 30%, Zr 17%"}, {"frequency_cm-1": 391, "symmetry": "B1", "area_percent_of_strongest": "<1", "kinetic_energy_and_motion": "O 100%"}, {"frequency_cm-1": 504, "symmetry": "B2", "area_percent_of_strongest": 3, "kinetic_energy_and_motion": "O 100%; stretches Zr–O and Ti–O"}, {"frequency_cm-1": 513, "symmetry": "E", "area_percent_of_strongest": 61, "kinetic_energy_and_motion": "O 98%; stretches Zr–O and Ti–O"}, {"frequency_cm-1": 591, "symmetry": "A1", "area_percent_of_strongest": 44, "kinetic_energy_and_motion": "O 91%"}, {"frequency_cm-1": 615, "symmetry": "A1", "area_percent_of_strongest": "<1", "kinetic_energy_and_motion": "O 77%, Ti 16%; stretches Ti–O and Zr–O"}, {"frequency_cm-1": 809, "symmetry": "A1", "area_percent_of_strongest": "<1", "kinetic_energy_and_motion": "O 98%; stretches Zr–O and Ti–O"}], "optical_modes_by_where_symmetry_allows_them": {"Raman": "2B1 + 2B2", "Raman and infrared": "6A1 + 8E", "neither Raman nor infrared": "A2"}, "mean_electronic_permittivity": 6.02}, "measured": ["Measured on PbZr0.5Ti0.5O3 (perovskite, P4mm): electronic permittivity 5.64 (film, spectroscopic ellipsometry)."], "ground_state": {"method": "r²SCAN", "program": "dft", "energy_above_hull_meV_per_atom": 31, "magnetic_order": "none"}, "notes_on_the_results": {"notes": ["The line at 144 cm⁻¹ is 86% as strong as the strongest, so a small error could make them change places.", "The lowest frequency is too near zero to tell whether the crystal would distort, since for such a vibration a real one under 26 cm⁻¹ can't be told from an imaginary one.", "Its harmonic spectrum, by frozen waves, leaves it unsettled whether any mode is imaginary. The lowest came out at 12i cm⁻¹ at Γ.", "The remaining notes are on the crystal's structure and ground state.", "Another structure of this formula, one from the Materials Project in space group P4mm, lies 10 meV per atom below the crystal."]}, "run_times": {"this_property": ["r²SCAN DFPT Γ-point phonons, permittivity and Born charges with their ground state (10 atoms, 75 k-points, 75-point k-mesh for the density and further k-points of its own for the field's response): 17 s on 16 vCPUs (AMD EPYC).", "r²SCAN DFPT Γ-point phonons with their ground state (10 atoms, 7×7×7 k-mesh): 32 s on 16 vCPUs (AMD EPYC).", "r²SCAN DFPT Raman tensors and χ⁽²⁾ with their ground state (10 atoms, 3×3×3 k-mesh, 5×5×5 k-mesh for the density and further k-points of its own for the field's response): 21 s on 16 vCPUs (AMD EPYC).", "Together these used 19 vCPU-minutes."]}}